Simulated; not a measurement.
{"formula": "BaAlBO4", "space_group": "Cm", "property": "large polarons", "method": {"name": "r²SCAN, by Fröhlich's model and Feynman's solution of it, from the band masses, the Born charges and the vibrations at Γ", "program": "dft", "known_error": "In our tests on six simple semiconductors and halides, the electrons' coupling lay within 20% of the value that follows from measurements in five (listed by Devreese, arXiv:cond-mat/0004497) and was half of it in CuCl (whose measured phonon we took from memory), and holes, edges of d or f bands and compounds of Pb, Bi or Po weren't tested."}, "notes": ["Masses are in electron masses, at the polar phonons' energy from each band edge, and α is the Fröhlich coupling. The model leaves out short-range forces, which can trap a carrier whatever its α.", "Here k is in the reciprocal vectors of the cell that is given.", "The remaining notes are on the crystal's structure and ground state.", "The gap in r²SCAN is typically 20 to 30% too narrow, by our tests."], "caution": "Some of these results are doubtful; see the notes after them.", "structure": {"cell": {"a": 8.806, "b": 5.204, "c": 5.036, "beta": 124.73}, "sites": [["Ba", "2a", 0, 0, 0], ["Al", "2a", 0.4825, 0, 0.4853], ["B", "2a", 0.7306, 0, 0.2335], ["O", "2a", 0.5665, 0, 0.2445], ["O", "2a", 0.6664, 0, 0.8917], ["O", "4b", 0.3439, 0.2695, 0.3984]], "relaxed_in": "r²SCAN", "starting_structure": "a calculated one, made by putting other elements into a structure from the Materials Project or the Crystallography Open Database and relaxing it with the learned potential PET-OMat"}, "values": {"electron_frohlich_coupling": 3.19, "electron_polaron_binding_meV": 168, "electron_polaron_mass_m_e": 1.0, "hole_frohlich_coupling": 6.73, "hole_polaron_binding_meV": null, "hole_polaron_mass_m_e": null, "mean_longitudinal_polar_phonon_meV": 50}, "ground_state": {"method": "r²SCAN", "program": "dft", "energy_above_hull_meV_per_atom": 26, "magnetic_order": "none"}, "notes_on_the_results": {"notes": ["ε∞ is 2.85 and ε₀ is 9.63, and 1/ε∞ − 1/ε₀, as a mean over directions, is 0.244. The longitudinal polar modes that screen most lie between 17 and 131 meV. One mean stands for them only roughly.", "Electrons, at Γ: the conductivity mass is 0.51, and α uses ⟨√m⟩² = 0.51. Summed over the polar modes, α is 3.19, and with a mean phonon of 50 meV the length √(ħ/2mω) is 12.2 Å. The polaron is bound by 168 meV, and its mass is 1.0.", "Holes, at the zone-boundary point k = (0, 0, 0.5): the conductivity mass is 1.9, and α uses ⟨√m⟩² = 2.4. Summed over the polar modes, α is 6.73, and with a mean phonon of 52 meV the length √(ħ/2mω) is 5.5 Å. The polaron is bound by 400 meV, and its mass is 140. With the band's anisotropy, the coupling is taken to add to the polaron's mass as α = 9.29 would in a round band. By direction and band, the masses run from about 1.1 to 24 or more, so one mass stands for them only roughly. The polaron's binding and mass count as no value, since so strongly coupled a carrier may well trap itself and hop, which a large polaron's model doesn't describe. At 0.70 Å⁻¹ from this edge the band is still within 0.03 eV of it, where even the heaviest fitted mass would put it 0.08 eV away. So the band is flatter along that way than the model takes it to be, or has another valley there, and these carriers' values are rough.", "In this method a strain lowers the structure's energy, so it is mechanically unstable, and these values are for it undistorted."]}, "run_times": {"this_property": ["r²SCAN DFPT Γ-point phonons, permittivity and Born charges with their ground state (7 atoms, 105 k-points, further k-points of its own for the field's response): 9 s on 16 vCPUs (AMD EPYC).", "r²SCAN single point with band energies, 2 runs (7 atoms, 105 k-points, bands at 105 k-points): 16 s each on 4 vCPUs (Intel Xeon).", "Together these used 4.5 vCPU-minutes."]}}